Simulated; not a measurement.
{"formula": "SrSF", "space_group": "C2/m", "property": "band gap under pressure", "method": {"name": "r²SCAN, from cells of slightly less and more volume with the shape and atoms relaxed, at 0 K", "program": "dft", "known_error": "In our tests of r²SCAN on nine mostly stiff crystals without moments, the gap's dE/d ln V was on average 1.0 eV from the measured one and its dE/dP 7 meV per GPa, though a soft crystal's error per GPa can be many times that."}, "notes": ["The remaining notes are on the crystal's structure and ground state.", "The gap in r²SCAN is typically 20 to 30% too narrow, by our tests."], "caution": "Some of these results are doubtful; see the notes after them.", "structure": {"cell": {"a": 5.753, "b": 5.816, "c": 7.223, "beta": 103.77}, "sites": [["Sr", "4i", 0.2017, 0, 0.7971], ["S", "4i", 0.3629, 0, 0.3747], ["F", "4g", 0, 0.2409, 0]], "relaxed_in": "r²SCAN", "starting_structure": "a guess, made by putting other elements into another crystal's structure, and relaxing or resizing it with learned potentials"}, "values": {"gap_slope_with_pressure_meV_per_GPa": null, "gap_slope_with_log_volume_eV": null, "least_direct_gap_slope_with_log_volume_eV": null, "hydrostatic_bulk_modulus_GPa": 49.2}, "ground_state": {"method": "r²SCAN", "program": "dft", "energy_above_hull_meV_per_atom": 14, "band_gap_eV": 3.01, "magnetic_order": "none"}, "notes_on_the_results": {"notes": ["With 2% less and more volume (steps of 0.02 in ln V), and the shape and atoms relaxed, the pressure changes by +1.07 and −0.90 GPa, which is a bulk modulus of 49.2 GPa. Each 1% of volume changes a by 0.23%, b by 0.16% and c by 0.65%, and the angles too.", "The r²SCAN gap changes by +3 meV when squeezed and by −14 meV when stretched. Those make no single slope. The squeezed side alone gives a dE/d ln V of −0.16 eV and the stretched side −0.70, and neither counts as a result.", "The least direct gap changes by +49 meV when squeezed and by −81 meV when stretched. Those make no single slope. The squeezed side alone gives a dE/d ln V of −2.47 eV and the stretched side −4.07, and neither counts as a result."]}, "run_times": {"this_property": ["r²SCAN relaxation in a fixed cell, 7 runs (6 atoms, 405 k-points): from 6 s to 28 s (both of those: 4 steps) on 16 vCPUs, summing to 89 s.", "r²SCAN single point with band energies, 3 runs (6 atoms, 96 k-points): from 13 s (bands at 82 k-points) to 13 s (bands at 71 k-points) on 4 vCPUs (Intel Xeon), summing to 39 s.", "Together these used 26 vCPU-minutes."]}}